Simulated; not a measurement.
{"formula": "TiS1.486Se0.514", "space_group": "P-3m1", "property": "random alloy", "of": {"alloy": "Ti(S1-xSex)2", "x": 0.257}, "method": {"name": "r²SCAN+rVV10 on a special quasirandom cell of 105 atoms, at 0 K and without the entropy of mixing; the gap is HSE06's without spin–orbit coupling, self-consistent on one k-point, plus what a dense mesh adds in the end members, and with degenerate band edges averaged", "program": "The DFT code, and icet 4.0 for the arrangement"}, "notes": ["Those differ slightly, which adds to the error of any difference between the runs, and can by itself fail a check.", "The distances are means over each shared site's 3 nearest atoms.", "Our list of phases has no other structure of this formula, so none was compared."], "structure": {"cell": {"a": 3.445, "c": 5.865}, "sites": [["Ti", "1a", 0, 0, 0], [{"S": 0.743, "Se": 0.257}, "2d", "1/3", "2/3", 0.2447]], "relaxed_in": "r²SCAN+rVV10", "starting_structure": "one between the relaxed TiS2 and TiSe2, both begun in the structure of TiS2, which is a measured one from the Crystallography Open Database"}, "values": {"band_gap_eV": 0.47, "band_gap_with_spin_orbit_eV": null, "gap_type": "indirect", "valence_top_at": "Γ", "conduction_bottom_at": "L", "least_direct_gap_eV": 1.0, "bowing_at_this_x_eV": null, "end_members_gaps_in_this_structure_eV": {"TiS2": 0.62}, "mixing_energy_meV_per_atom": 1.5, "interaction_parameter_eV_per_shared_site": 0.012, "formation_energy_eV_per_atom": -1.459, "density_g_per_cm3": 3.75, "volume_Å3_per_atom": 20.09, "volume_above_vegards_law_percent": 0.6, "mean_nearest_neighbour_distances_Å": {"Ti–S": 2.42, "Ti–Se": 2.55}}, "ground_state": {"method": "r²SCAN+rVV10", "program": "dft", "energy_above_hull_meV_per_atom": 3}, "notes_on_the_results": {"notes": ["The gap with spin–orbit coupling has no value, since the coupling may have inverted r²SCAN+rVV10's bands, whose gap is 0.07 eV without it. Taken as it stands, the coupling's change of −0.05 eV would give 0.42 eV.", "The bowing has no value, since TiSe2 has no gap in this structure.", "By a learned potential, TiSe2 would distort in this structure and gain 1 meV per atom. Its energy and volume leave that out, while the alloy's cell was free to distort, so the mixing energy may be too low, and the departure from Vegard's law may be the distortion's.", "The structure is the supercell's average, in TiS2's symmetry, and the atoms lie up to 0.14 Å from its sites. A learned potential took the relaxation's first steps, and DFT finished it.", "The formation energy is relative to ω-Ti (lower in r²SCAN+rVV10 than its usual form), orthorhombic S₈ and trigonal Se."], "on_the_method": {"known_error": "In our tests on 27 semiconductors to which it gave under 1 eV, HSE06 missed the measured gap by 0.2 eV on average."}}, "run_times": {"this_property": ["r²SCAN+rVV10 single point, 12 runs: from 3 s (3 atoms, 288 k-points, light settings) to 9 s (3 atoms, 576 k-points, spin-polarised, light settings) on 4 vCPUs, summing to 65 s.", "r²SCAN+rVV10 relaxation, 3 runs (3 atoms): from 5 s (375 k-points, 7 steps) to 13 s (648 k-points, 6 steps) on 4 vCPUs, summing to 23 s.", "r²SCAN+rVV10 relaxation, 2 runs: 16 s (3 atoms, 3,600 k-points, 6 steps) and 5.1 min (105 atoms, 2×2×2 k-mesh, 11 steps) on 16 vCPUs (AMD EPYC).", "r²SCAN+rVV10 single point with band energies, 6 runs (3 atoms): from 3 s (450 k-points, bands at 6 k-points) to 16 s (450 k-points, bands at 20 k-points) on 4 vCPUs, summing to 46 s.", "r²SCAN+rVV10 single point with band energies, 2 runs: 10 s (3 atoms, 847 k-points, bands at 1,356 k-points) and 40 s (105 atoms, 1 k-point, bands at 5 k-points) on 16 vCPUs (AMD EPYC).", "The learned potential PET-MAD, first guess at the structure, which DFT may not use (3 atoms): 11 s on 4 vCPUs (AMD EPYC).", "The learned potential PET-MAD, relaxations of the shaken end members, with the choice of their supercell (105 atoms): 1.8 min on 4 vCPUs (Intel Xeon).", "HSE06 single point with band energies, 2 runs (3 atoms, bands at 3 k-points): 10 s (35 k-points) and 12 s (288 k-points) on 16 vCPUs (AMD EPYC).", "HSE06 single point with band energies (3 atoms, 288 k-points, bands at 3 k-points): 42 s on 16 vCPUs (AMD EPYC).", "icet and the learned potential PET-MAD, search for a special quasirandom structure, and its relaxation to start DFT from (105 atoms): 63 s on 4 vCPUs (Intel Xeon).", "r²SCAN+rVV10+SOC single point with band energies (3 atoms, 35 k-points, bands at 3 k-points): 6 s on 4 vCPUs (AMD EPYC).", "r²SCAN+rVV10+SOC single point with band energies (105 atoms, 1 k-point, bands at 2 k-points): 2.3 min on 16 vCPUs (Intel Xeon).", "HSE06 single point with unfolded bands (105 atoms, 1 k-point, bands at 3 k-points): 26 min on 32 vCPUs (AMD EPYC).", "Together these used 17 vCPU-hours.", "Its runs, timed or not, include those on its pure end members."]}}